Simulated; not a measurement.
{"formula": "Mg2Al2Se5", "space_group": "P-3m1", "property": "point defect", "of": {"defect": "Al vacancy"}, "method": {"name": "r²SCAN+rVV10 supercell at one k-point, searched from several starting structures in PBEsol, corrected for its size, and set against HSE06's band edges", "program": "VASP 6.6.1, with our DFT code for the band edges and the permittivity, and pydefect 0.10.1 for the correction"}, "notes": ["Charges from +1 to −3 were calculated, in a supercell of 63 atoms whose images lie 10.2 Å apart. There, at one mean-value k-point, away from Γ, VASP relaxed 22 defect structures with PBEsol, and then, with r²SCAN+rVV10, the best at each charge that the defect held. A relaxation stops, often at its first step in the second functional, once it is predicted to gain under 4 meV more in the first or 8 meV in the second, and that gain is counted. One that runs out of steps may have up to 50 meV left. The size correction (after Kumagai and Oba) uses a static permittivity of 7.3 to 10.5 by axis.", "At a charge of −1 or above, the vacancy's holes can bond the anions around it in many ways. So further starting structures brought those anions together, or moved one towards the empty site. The most promising new structures, if any, were also relaxed in r²SCAN+rVV10, and count where it finds them clearly lower. A still lower one isn't ruled out.", "The remaining notes are on the crystal's structure and ground state.", "The gap in r²SCAN+rVV10 is typically 20 to 30% too narrow, by our tests."], "caution": "Some of these results are doubtful; see the notes after them.", "structure": {"cell": {"a": 3.873, "c": 16.034}, "sites": [["Mg", "2d", "1/3", "2/3", 0.099], ["Al", "2d", "1/3", "2/3", 0.67], ["Se", "1a", 0, 0, 0], ["Se", "2d", "1/3", "2/3", 0.3956], ["Se", "2d", "1/3", "2/3", 0.8126]], "relaxed_in": "r²SCAN+rVV10", "starting_structure": "a calculated one from the Materials Project"}, "values": {"host_band_gap_eV": 2.13, "stable_charges": [1, -1, -2, -3], "transition_levels": [{"charges": "+1/-1", "above_valence_band_eV": 0.64, "below_conduction_band_eV": 1.5}, {"charges": "-1/-2", "above_valence_band_eV": 0.91, "below_conduction_band_eV": 1.22}, {"charges": "-2/-3", "above_valence_band_eV": 1.07, "below_conduction_band_eV": 1.06}], "formation_energy_with_fermi_level_at_valence_band_top_eV": {"+1": 1.02, "0": 1.76, "-1": 2.29, "-2": 3.2, "-3": 4.28}, "formation_energy_with_fermi_level_in_mid_gap_eV": 1.07, "growth_for_these_energies": {"favours_the_defect": "most", "chemical_potentials_from_elements_at_0_K_eV": {"Al": -2.46}, "in_equilibrium_with": ["the phases into which the crystal would decompose, in its place", "solid MgSe from the Materials Project", "solid MgAl₂Se₄ (structure by analogy)", "solid MgSe₂ from the Materials Project"]}, "opposite_growth": {"chemical_potentials_from_elements_at_0_K_eV": {"Al": 0.0}, "in_equilibrium_with": ["the phases into which the crystal would decompose, in its place", "elemental Al"], "adds_to_formation_energy_eV": 2.46}, "unpaired_electrons": {"+1": 0, "-1": 0, "-2": 1, "-3": 0}, "capture_of_a_carrier": {"charge_before": -3, "captures": "hole", "zero_phonon_line_eV": 1.07, "relaxation_energy_eV": 0.26, "mean_phonon_energy_meV": 28, "huang_rhys_factor": 9.3, "classical_barrier_to_nonradiative_capture_eV": 0.64, "emission_peak_if_radiative_eV": 0.82, "emission_width_at_300_K_eV": 0.29}}, "ground_state": {"method": "r²SCAN+rVV10", "program": "our DFT code", "energy_above_hull_meV_per_atom": 17, "magnetic_order": "none"}, "notes_on_the_results": {"notes": ["Aligned by the mean electrostatic potential, HSE06's valence-band top lies 0.30 eV below r²SCAN+rVV10's, and its conduction-band bottom 0.02 eV above r²SCAN+rVV10's, whose gap is 1.81 eV with the supercell's settings. Unless it is said below, a deep level stays put while those edges move, so its depth changes by that edge's shift.", "The level (+1/−1) takes more than one electron at once (negative U), and there the charge 0 lies 0.10 eV higher.", "At a charge of −3, its 4 nearest Se (at first 2.29 to 2.47 Å away) move by up to 0.1 Å outwards and 0.2 Å inwards. At a charge of −2, with one unpaired electron and 44% of the atoms' spin on one Se, its 4 nearest Se (at first 2.29 to 2.47 Å away) move by up to 0.1 Å outwards and 0.2 Å inwards. At a charge of −1, one Se atom nearby moves 1.1 Å towards the site, and then has 1 Se at 2.44 Å and 2 Al at 2.52 Å. At a charge of +1, one Se atom nearby moves 2.1 Å, and then has 4 Se at 2.68 to 2.79 Å and 2 Al at 2.89 to 2.91 Å.", "These energies put the crystal 17 meV per atom above its competing phases of other formulas, which is within the functional's error, so it is taken as level with them, which narrows the chemical potentials' range or fixes them.", "At a charge of −3 the defect can capture a hole from the valence-band top, which frees 1.07 eV. The atoms then move, by 2.3 amu^½ Å in mass-weighted distance, and give 0.26 eV to phonons, so the emission peaks at 0.82 eV. Of that relaxation, 0.06 eV is the correction for the cell's size, mostly for the ions' polarisation beyond it. The motion and its forces are only those within the cell. By the forces that set off that motion, the phonons' mean energy is 28 meV, and so the Huang–Rhys factor is 9.3. That makes the band 0.20 eV wide at half its height in the cold, and 0.29 eV at 300 K. The two states' parabolas cross 0.64 eV up, which is the classical barrier to capture without light. Any error in HSE06's gap passes into these energies. Stiff modes rule the phonons' mean energy, so the Huang–Rhys factor is a lower bound. In our tests in GaN, this method's emission peaks were 0.15 to 0.9 eV too low.", "With the Fermi level less than 0.71 eV below the conduction-band bottom its energy is below zero, so it would form until it had pushed the Fermi level back.", "The size correction reaches 1.8 eV, so the energy at a charge of −3 is less sure. The charge −2 is stable by only 0.08 eV, which is within this method's error, so it may not be stable at all. Only the nearest neighbours are listed, so longer bonds may be left out."], "on_the_method": {"known_error": "This sort of defect wasn't checked systematically, but donors' levels deeper than 0.1 eV were 0.4 eV from measured ones on average, and anion vacancies' 0.6 eV; formation energies were 0.5 eV off for Schottky and Frenkel pairs, nearly all in halides, and a like calculation of neutral oxygen vacancies was 0.8 eV off."}}, "run_times": {"this_property": ["Our DFT code, r²SCAN single point, 2 runs (9 atoms): 9 s (72 k-points) and 9 s (225 k-points) on 4 vCPUs (AMD EPYC).", "Our DFT code, r²SCAN single point with band energies, 2 runs (9 atoms, 72 k-points): 9 s (bands at 3 k-points) and 12 s (bands at 55 k-points) on 4 vCPUs (AMD EPYC).", "Our DFT code, HSE06 single point with band energies (9 atoms, 72 k-points, bands at 1 k-point): 37 s on 16 vCPUs (AMD EPYC).", "Our DFT code, r²SCAN single point with band energies (9 atoms, 144 k-points, bands at 4 k-points): 7 s on 4 vCPUs (AMD EPYC).", "Our DFT code, r²SCAN DFPT Γ-point phonons, permittivity and Born charges with their ground state (9 atoms, 98 k-points, 300-point k-mesh for the density and further k-points of its own for the field's response): 44 s on 16 vCPUs (AMD EPYC).", "pydefect, finite-size charge corrections, 29 runs: 2 to 3 s each on 4 vCPUs (AMD EPYC), summing to 71 s.", "Its runs, timed or not, include those on the perfect crystal, and any on an element, but not those behind its hull of competing phases."]}}